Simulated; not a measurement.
{"formula": "Pd2Au5In4", "space_group": "P2/m", "property": "orbital make-up of the electronic states", "method": {"name": "r²SCAN, with Löwdin's projections of the states", "program": "our DFT code", "known_error": "In our tests on 61 crystals, our DFT code and VASP agreed within 0.05 eV on a centre and 1 point on a share nine times in ten, but another choice of orbitals often changes a share by 10 to 60% of itself, and typically moves a centre by 0.1 eV, or by 0.3 for an early metal's d and 0.7 for a metal's p."}, "notes": ["Our DFT code projects the states on free atoms' orbitals, made orthogonal by Löwdin's method, and our own script averages over energy, so counts and shares are approximate.", "A shell's centre is the mean energy of the middle 80% of its filled states, over all its element's atoms, and its marks are the means around their 10% and 90% points. Its count includes its share of the bonds, so a formally empty shell has one too.", "Energies are from the Fermi level, and states are counted down to −12 eV, or −17 for In 5s and In 5p. A shell may have gaps between its marks, so its centre is a mean and needn't be a level. Weight in a distant band can pull a mark far out, and the centre too.", "Densities of states are of both spins, and are converged to about 5%, except beside narrow peaks and in dips. Those at the Fermi level are averaged over about 0.1 eV, so beside a steep edge they take in its tail.", "The rest of the states lies in shells that aren't named, such as most elements' outer s, or in no orbital, as between the atoms. Most metals' empty p shells aren't projected on, so their neighbours' counts and shares take in part of that weight.", "These states are calculated without spin–orbit coupling, which would split Au 5d and In 5p."], "values": {"filled_shells": {"Pd 4d": {"electrons_per_atom": 9.4, "centre_eV": -3.28, "lower_mark_eV": -5.2, "upper_mark_eV": -1.9}, "Au 5d": {"electrons_per_atom": 9.7, "centre_eV": -4.62, "lower_mark_eV": -6.1, "upper_mark_eV": -3.0}, "In 5s": {"electrons_per_atom": 1.1, "centre_eV": -6.44, "lower_mark_eV": -9.1, "upper_mark_eV": -1.5}, "In 5p": {"electrons_per_atom": 2.3, "centre_eV": -4.02, "lower_mark_eV": -7.7, "upper_mark_eV": -0.6}}, "states_at_the_fermi_level_per_eV_per_atom": 0.22, "mean_states_per_eV_per_atom_in_ranges_from_the_fermi_level": {"−1.5 to 0 eV": 0.33, "−0.3 to 0 eV": 0.28, "0 to 0.3 eV": 0.25, "0 to 1.5 eV": 0.3}, "shares_at_the_fermi_level_percent": {"In 5p": 41, "Au 5d": 13, "In 5s": 12, "Pd 4d": 11, "the rest": 23}, "states_at_the_fermi_level_per_eV_per_atom_of_its_element": {"Pd 4d": 0.14, "Au 5d": 0.061, "In 5s": 0.069, "In 5p": 0.25}}, "structure": {"cell": {"a": 7.328, "b": 3.061, "c": 9.198, "beta": 92.61}, "sites": [["Pd", "2m", 0.4199, 0, 0.3563], ["Au", "1a", 0, 0, 0], ["Au", "2m", 0.0351, 0, 0.3281], ["Au", "2m", 0.3206, 0, 0.8554], ["In", "2n", 0.2618, 0.5, 0.5722], ["In", "2n", 0.3056, 0.5, 0.1246]], "relaxed_in": "r²SCAN", "starting_structure": "a calculated one from the Alexandria database"}, "ground_state": {"method": "r²SCAN", "program": "our DFT code", "energy_above_hull_meV_per_atom": 59, "magnetic_order": "none"}, "notes_on_the_results": {"notes": ["Within 1.5 eV of the Fermi level the density of states, per eV and atom and averaged over about 0.1 eV, is highest (0.38) at the lower end of that range. Within 1.5 eV of the Fermi level it is lowest (0.22) at the Fermi level."]}, "run_times": {"this_property": ["Our DFT code, r²SCAN single point with density of states (11 atoms, 240 k-points, 1,323-point k-mesh for the density of states): 52 s on 16 vCPUs (Intel Xeon)."]}}